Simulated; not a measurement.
{"formula": "SrY2O4", "space_group": "Fd-3m", "property": "point defect", "of": {"defect": "interstitial H"}, "method": {"name": "DD-RSH-CAM supercell at one k-point, with the atoms held where r²SCAN left them after a search in PBEsol, and corrected for its size", "program": "VASP 6.6.1, with our DFT code for the band gap and the permittivities, and pydefect 0.10.1 for the correction", "known_error": "Hydrogen's levels were 0.13 eV from measured ones on average in eight semiconductors, though in wide gaps it came out deep where a shallow state is also seen."}, "notes": ["Charges from +1 to −1 were calculated, in a supercell of 56 atoms whose images lie 9.8 Å apart. There, at one mean-value k-point, away from Γ, VASP relaxed ten defect structures with PBEsol, and then, with r²SCAN, the best at each charge that the defect held. A relaxation stops, often at its first step in the second functional, once it is predicted to gain under 4 meV more in the first or 8 meV in the second, and that gain is counted. One that runs out of steps may have up to 50 meV left. The size correction (after Kumagai and Oba) uses a static permittivity of 13.0.", "VASP then ran DD-RSH-CAM on four of the defect's structures and on the perfect cell, with the atoms held. Those are the states that were stable in r²SCAN or might become so, and the hybrid hasn't tested any other charge. The valence-band top is the perfect cell's highest level, moved by r²SCAN's step from its k-point to the true top, and the gap of 6.8 eV is DD-RSH-CAM's by our DFT code. DD-RSH-CAM's share of exact exchange falls from 100% at short range to 29% at long range, which is the inverse of the crystal's electronic permittivity, and is half way between at 0.4 Å.", "Only its likeliest places were calculated, so a lower one may have been missed. Only the nearest neighbours are listed, so longer bonds may be left out.", "In our tests on nine oxides of Zn, Cd or main-group metals, DD-RSH-CAM's gap was always wider than the measured one, by 0.7 eV on average. So this gap may be too wide, and levels may lie nearer one edge or both than is given.", "The remaining notes are on the crystal's structure and ground state.", "The gap in r²SCAN is typically 20 to 30% too narrow, by our tests."], "values": {"host_band_gap_eV": 6.84, "stable_charges": [1, -1], "transition_levels": [{"charges": "+1/-1", "above_valence_band_eV": 5.0, "below_conduction_band_eV": 1.84}]}, "structure": {"origin_choice": 2, "cell": {"a": 9.78}, "sites": [["Sr", "8a", 0.125, 0.125, 0.125], ["Y", "16d", 0.5, 0.5, 0.5], ["O", "32e", 0.2669, 0.2669, 0.2669]], "relaxed_in": "r²SCAN", "starting_structure": "a calculated one from the Open Quantum Materials Database"}, "ground_state": {"method": "r²SCAN", "program": "our DFT code", "energy_above_hull_meV_per_atom": 26, "magnetic_order": "none"}, "notes_on_the_results": {"notes": ["As the Fermi level rises through the gap, the defect's charge goes from +1 to −1. (+1/−1) lies 5.00 eV above the valence-band top and 1.84 eV below the conduction-band bottom. It takes more than one electron at once (negative U), and there the charge 0 lies 1.11 eV higher.", "Counting from the valence-band top, the study from r²SCAN's energies, in HSE06's gap of 5.3 eV, has (+1/−1) at 3.67 eV. That puts (+1/−1) 1.61 eV below HSE06's conduction-band bottom.", "At a charge of +1, it has 1 O at 0.98 Å. At a charge of −1, it has 2 Y at 2.08 Å, 1 Sr at 2.20 Å and 4 O at 2.33 to 2.38 Å.", "The remaining notes are on the crystal's structure and ground state.", "The crystal lies 26 meV per atom above another structure of this formula, a measured one (COD 2002282) in space group Pnma."]}, "run_times": {"this_property": ["Our DFT code, r²SCAN DFPT permittivity and Born charges with their ground state (14 atoms, 4×4×4 k-mesh, further k-points of its own for the field's response): 11 s on 16 vCPUs (AMD EPYC).", "Our DFT code, RPA@r²SCAN dielectric matrix at one q-point with its ground state (14 atoms, 4 k-points, 976 empty bands, 150 eV screening cutoff): 15 s on 16 vCPUs (AMD EPYC).", "Our DFT code, DD-RSH-CAM single point (14 atoms, 3×3×3 k-mesh): 16 s on 16 vCPUs (AMD EPYC).", "Our DFT code, DD-RSH-CAM's screened stand-in single point with band energies (14 atoms, 3×3×3 k-mesh, bands at 1 k-point): 20 s on 16 vCPUs (AMD EPYC).", "Our DFT code, r²SCAN single point (14 atoms, 4×4×4 k-mesh): 7 s on 4 vCPUs (AMD EPYC).", "Our DFT code, HSE06 single point with band energies (14 atoms, 3×3×3 k-mesh, bands at 1 k-point): 18 s on 16 vCPUs (AMD EPYC).", "Our DFT code, r²SCAN single point with band energies (14 atoms, 5×5×5 k-mesh, bands at 4 k-points): 9 s on 4 vCPUs (AMD EPYC).", "Our DFT code, r²SCAN DFPT Γ-point phonons, permittivity and Born charges with their ground state (14 atoms, 4×4×4 k-mesh, further k-points of its own for the field's response): 29 s on 16 vCPUs (AMD EPYC).", "pydefect, finite-size charge corrections, 17 runs: 2 to 3 s each on 4 vCPUs (Intel Xeon), summing to 36 s.", "Its runs, timed or not, include those on the perfect crystal, and the semilocal search for the defect's structures."]}}